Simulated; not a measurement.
{"formula": "SrCaY2In4", "space_group": "R-3m", "property": "plasma frequency and Fermi velocity", "method": {"name": "r²SCAN", "program": "The DFT code and BoltzTraP2 26.3.1", "known_error": "In our tests on 28 metals, its plasma frequencies missed the measured ones by 13% in the median and were mostly too high, most of all in the magnets Fe and FeSn, at 1.7 and 2.6 times the measured."}, "notes": ["BoltzTraP2 interpolated the bands from 1794 irreducible k-points. The sums over the Fermi surface are at 300 K, without spin–orbit coupling. The plasma frequency is Drude's, unscreened. All electrons are taken to have one mean free path λ, which isn't calculated. Correlations that make electrons heavier are left out."], "structure": {"cell": {"a": 5.43, "c": 26.726}, "sites": [["Sr", "3a", 0, 0, 0], ["Ca", "3b", 0, 0, 0.5], ["Y", "6c", 0, 0, 0.2491], ["In", "6c", 0, 0, 0.1266], ["In", "6c", 0, 0, 0.3772]], "relaxed_in": "r²SCAN", "starting_structure": "a calculated one from the Alexandria database"}, "values": {"plasma_frequency_eV": 4.64, "rms_fermi_velocity_1e5_m_per_s": 6.96, "resistivity_times_mean_free_path_1e-16_ohm_m2": 16.6, "lowest_plasma_frequency_eV": 4.62, "highest_plasma_frequency_eV": 4.64, "resistivity_times_mean_free_path_along_best_axis_1e-16_ohm_m2": 16.6, "resistivity_times_mean_free_path_along_worst_axis_1e-16_ohm_m2": 16.6}, "ground_state": {"method": "r²SCAN", "program": "dft", "energy_above_hull_meV_per_atom": 57, "magnetic_order": "none"}, "notes_on_the_results": {"notes": ["The plasma frequency is 4.64 eV in the ab plane and 4.62 along c, with a root mean square of 4.64. On their own k-mesh, these sums have 0.48 states per eV and atom at the Fermi level."]}, "run_times": {"this_property": ["r²SCAN single point with band energies, 2 runs (8 atoms, 196 k-points): 18 s (bands at 48 k-points) and 26 s (bands at 98 k-points) on 4 vCPUs (AMD EPYC).", "r²SCAN single point with band energies, 7 runs (8 atoms, 196 k-points): from 13 s (bands at 290 k-points) to 36 s (bands at 1,794 k-points) on 16 vCPUs (AMD EPYC), summing to 2.2 min.", "BoltzTraP2, band interpolation and Boltzmann transport, 5 runs (8 atoms, 7 bands): from 8 s (48 irreducible k-points) to 29 s (1,794 irreducible k-points) on 4 vCPUs (AMD EPYC), summing to 66 s.", "Together these used 43 vCPU-minutes."]}}